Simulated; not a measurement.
{"series": "Ni(CH2CHCH2)2* → Ni(CH2CHCH2)(CH2CHCH)* + H* on NiAl(110)", "what_changes": "the layer that covers the face", "about": "These values are gathered from the members' own records, and the series may have further members that aren't given here. A pair of members is compared in the methods that have both. The methods disagree on it if two put it in opposite orders, each by more than any stated margin, and it's otherwise too close to tell if one is within that margin. Signs are counted likewise. A percentage is null where the mean size is within the margin. Agreement between methods doesn't show that they're right.", "quantities": [{"quantity": "the top above the free molecule, in eV", "methods_and_checks": ["Plane-wave PAW DFT. rev-vdW-DF2 made the structures and vibrations, from starts that learned potentials proposed, and r²SCAN+rVV10, optB88-vdW and RPBE are single points on those structures. optB88-vdW is close kin to rev-vdW-DF2, so their agreement shows little. RPBE has no dispersion, so it binds large fragments too weakly, to the slab and to each other. A star marks what is adsorbed. Energies are electronic, with no zero-point energy unless they say so. PET-MAD ran with D3 dispersion. A covered cell keeps its whole layer, and no barrier to getting through that is counted. Against 15 barriers of small molecules on Ru, Rh, Ir and NiAl, derived from measurements (three are those of functionals that match molecular beams, one of them RPBE), the mean absolute error was 0.41 eV (46% of the mean size) in rev-vdW-DF2, 0.50 (55%) in r²SCAN+rVV10, 0.35 (39%) in optB88-vdW and 0.16 (18%) in RPBE. On average rev-vdW-DF2 put the 7 from the gas 0.56 eV (77%) too low, the 5 splittings on the surface 0.29 eV (31%) too low and the 3 recombinations 0.28 eV (22%) too high. In rev-vdW-DF2, 29 differences between them of over 0.2 eV (0.87 on average) were 58% off, and 86% had the right sign. So rev-vdW-DF2 missed our pass mark (0.2 eV and 25%, with differences under 50% off and 85% right in sign). RPBE met it. Trends between faces are barely tested. No measured case had a halogen, a precursor or a large ligand, or was on Mo or a silicide. That check is of clean faces. Among spectators only two values were checked, water's binding among O on Ru and CO's barrier to burning among O on Rh (with 0.44 of a layer, against the measured 0.5), and the mean absolute error was 0.18 eV (20% of the mean size) in rev-vdW-DF2, 0.33 (37%) in r²SCAN+rVV10, 0.18 (21%) in optB88-vdW and 0.27 (30%) in RPBE. These are too few for a pass."], "members": [{"member": "none", "rev-vdW-DF2": -0.32, "r²SCAN+rVV10": -0.53, "optB88-vdW": -0.22, "RPBE": 1.31}, {"member": "CH2CHCH2*, 2 in the cell, or 2.1 a nm²", "note": "Its own record lists doubts.", "rev-vdW-DF2": -0.05, "r²SCAN+rVV10": -0.1, "optB88-vdW": -0.17, "RPBE": 1.6}, {"member": "CH3CH(CH2)CH3*, 2 in the cell, or 2.1 a nm² (CH3CH(CH2)CH3 is isobutyl, C4H9)", "rev-vdW-DF2": -0.48, "r²SCAN+rVV10": -0.71, "optB88-vdW": -0.47, "RPBE": 1.68}, {"member": "C2H5*, 5 in the cell, or 5.3 a nm²", "note": "Its own record lists doubts. ", "rev-vdW-DF2": 1.2, "r²SCAN+rVV10": 0.87, "optB88-vdW": 1.23, "RPBE": 3.89}, {"member": "CH3*, 6 in the cell, or 6.4 a nm²", "note": "Its own record lists doubts.", "rev-vdW-DF2": 0.62, "r²SCAN+rVV10": 0.53, "optB88-vdW": 0.53, "RPBE": 2.78}, {"member": "H*, 10 in the cell, or 10.7 a nm²", "note": "Its own record lists doubts. ", "rev-vdW-DF2": 0.58, "r²SCAN+rVV10": 0.58, "optB88-vdW": 0.49, "RPBE": 2.25}, {"member": "Al*, 12 in the cell, or 12.8 a nm²", "note": "Its own record lists doubts.", "rev-vdW-DF2": -1.02, "r²SCAN+rVV10": -1.09, "optB88-vdW": -1.08, "RPBE": 0.15}, {"member": "Ni*, 21 in the cell, or 22.4 a nm²", "note": "Its own record lists doubts.", "rev-vdW-DF2": -2.46, "r²SCAN+rVV10": -2.6, "optB88-vdW": -2.49, "RPBE": -0.87}], "agreement": {"margin": 0.05, "all methods but RPBE": {"on_each_member's_sign": {"agree": 7, "disagree": 0, "too_close_to_tell": 1}, "on_each_pair's_order": {"agree": 26, "disagree": 0, "too_close_to_tell": 2}}, "all methods": {"on_each_member's_sign": {"agree": 4, "disagree": 4}, "on_each_pair's_order": {"agree": 24, "disagree": 2, "too_close_to_tell": 2}}, "r²SCAN+rVV10 against rev-vdW-DF2": {"on_each_member's_sign": {"agree": 7, "disagree": 0, "too_close_to_tell": 1}, "on_each_pair's_order": {"agree": 27, "disagree": 0, "too_close_to_tell": 1}, "mean_difference": -0.14, "mean_absolute_difference_as_percent_of_the_mean_size": 16.6, "mean_absolute_difference_in_changes_between_members_as_percent_of_their_mean_size": 9.9}, "optB88-vdW against rev-vdW-DF2": {"on_each_member's_sign": {"agree": 7, "disagree": 0, "too_close_to_tell": 1}, "on_each_pair's_order": {"agree": 26, "disagree": 0, "too_close_to_tell": 2}, "mean_difference": -0.0313, "mean_absolute_difference_as_percent_of_the_mean_size": 7.9, "mean_absolute_difference_in_changes_between_members_as_percent_of_their_mean_size": 6.6}, "RPBE against rev-vdW-DF2": {"on_each_member's_sign": {"agree": 4, "disagree": 3, "too_close_to_tell": 1}, "on_each_pair's_order": {"agree": 25, "disagree": 2, "too_close_to_tell": 1}, "mean_difference": 1.84, "mean_absolute_difference_as_percent_of_the_mean_size": 218.7, "mean_absolute_difference_in_changes_between_members_as_percent_of_their_mean_size": 40.5}}}]}